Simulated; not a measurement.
{"formula": "Cu2Mn3Sn(PO4)6", "space_group": "P1", "property": "refractive index and optical absorption", "method": {"name": "r²SCAN+U by independent particles, moved to HSE06's gap, without excitons, local fields, phonons or spin–orbit coupling", "program": "dft", "known_error": "We have no test on magnets, and in our tests on 54 other crystals with direct gaps over 1.2 eV, it missed the refractive index measured below the gap by 3% on average."}, "notes": ["HSE06 can hold up moments and open a false gap in a compound that is really a metal, as many with one d electron or a mixed valence are.", "The onsets share the error of HSE06's gap. In our tests on 44 magnetic insulators of 3d metals, HSE06 missed the measured gap, mostly an edge of absorption, by 0.7 eV on average, and was usually too wide.", "Coordinates of k are in the reciprocal axes of the conventional cell.", "The remaining notes are on the crystal's structure and ground state.", "r²SCAN binds monovalent Cu in oxides too weakly against divalent Cu and the metal, by about 0.1 eV for each Cu atom in our test against measurement. So it makes Cu₂O unstable against CuO and Cu, though the real one is stable.", "r²SCAN+U can choose the wrong magnetic order, or give one to a crystal that really has none.", "With a U, an order of the d orbitals can distort a crystal far more than it really does."], "caution": "Some of these results are doubtful; see the notes after them.", "structure": {"cell": {"a": 8.265, "b": 8.281, "c": 8.557, "alpha": 93.41, "beta": 116.59, "gamma": 118.34}, "sites": [["Cu", "1a", 0, 0, 0], ["Cu", "1a", 0.0128, 0.5002, 0.5165], ["Mn", "1a", 0.3007, 0.3643, 0.6718], ["Mn", "1a", 0.3008, 0.8705, 0.1697], ["Mn", "1a", 0.7187, 0.1443, 0.8676], ["Sn", "1a", 0.7191, 0.643, 0.368], ["P", "1a", 0.1959, 0.4608, 0.2543], ["P", "1a", 0.2357, 0.9559, 0.4944], ["P", "1a", 0.4842, 0.245, 0.0485], ["P", "1a", 0.5304, 0.7627, 0.9824], ["P", "1a", 0.7897, 0.5432, 0.7613], ["P", "1a", 0.8029, 0.0688, 0.5582], ["O", "1a", 0.0197, 0.2598, 0.0883], ["O", "1a", 0.0475, 0.7504, 0.4667], ["O", "1a", 0.1627, 0.448, 0.4167], ["O", "1a", 0.1779, 0.6205, 0.191], ["O", "1a", 0.2041, 0.9493, 0.3029], ["O", "1a", 0.2108, 0.1137, 0.5529], ["O", "1a", 0.3065, 0.083, 0.0735], ["O", "1a", 0.3541, 0.5995, 0.7923], ["O", "1a", 0.3726, 0.3217, 0.9178], ["O", "1a", 0.4138, 0.4887, 0.3102], ["O", "1a", 0.4158, 0.8282, 0.0371], ["O", "1a", 0.4465, 0.9797, 0.6425], ["O", "1a", 0.5636, 0.4999, 0.6792], ["O", "1a", 0.5905, 0.169, 0.9881], ["O", "1a", 0.598, 0.0417, 0.4104], ["O", "1a", 0.6689, 0.7139, 0.1346], ["O", "1a", 0.6768, 0.4008, 0.2442], ["O", "1a", 0.7032, 0.9263, 0.9514], ["O", "1a", 0.8099, 0.3822, 0.828], ["O", "1a", 0.8273, 0.9013, 0.52], ["O", "1a", 0.8355, 0.5514, 0.6006], ["O", "1a", 0.8355, 0.0805, 0.7532], ["O", "1a", 0.957, 0.7421, 0.9201], ["O", "1a", 0.9949, 0.2666, 0.5856]], "relaxed_in": "r²SCAN+U (U = 1.7 eV on Mn)", "starting_structure": "a calculated one from the Alexandria database"}, "values": {"refractive_index_at_long_wavelengths": 1.87, "electronic_permittivity": 3.51, "refractive_index_at_589_nm": 2.04, "refractive_index_at_589_nm_by_polarisation": {"nearly perpendicular to the ab plane": 1.91, "at 52° from b": 2.05, "at 24° from a": 2.13}, "birefringence_at_long_wavelengths": 0.122, "birefringence_at_589_nm": 0.22, "abbe_number": null, "onset_of_direct_absorption_at_1_per_μm_eV": 2.24, "onset_above_band_gap_eV": 0.47, "onset_of_direct_absorption_at_10_per_μm_eV": 2.63, "direct_absorption_at_589_nm_per_μm": 0, "efficiency_of_an_ideal_solar_cell_0.5_μm_thick_by_direct_absorption_percent": 13.0}, "ground_state": {"method": "r²SCAN+U", "program": "dft", "energy_above_hull_meV_per_atom": 58, "magnetic_order": "ferrimagnetic"}, "notes_on_the_results": {"notes": ["Every transition is moved up by 1.83 eV, which makes the least direct gap 2.22 eV, as in HSE06. The band gap in HSE06 is 1.77 eV, and without a phonon or the flip of a spin nothing is absorbed between the two.", "The transition across r²SCAN+U's least direct gap, at the zone-boundary point k = (−0.5, 0.5, 0.5), is forbidden or nearly so: its Kane energy 2|p|²/m is under 0.01 eV. No transition at that point up to 3.0 eV higher has a mean Kane energy of 1 eV.", "Some polarisation reaches 1 per μm at 2.22 eV, and at 2.36 eV all of them do, a spread of 0.15 eV. The first polarisation lies at 17° from a and the last at 19° from c, 75° apart.", "Up to 9 eV, the mean ε₂, smoothed by 0.1 eV, has peaks of 1.4 at 2.6 eV, 1.5 at 4.0 eV, 1.8 at 5.6 eV and 1.7 at 7.1 eV.", "The mean index rises by 0.0456 from 656 to 486 nm, for an Abbe number of 22.7, which doesn't count, since the crystal absorbs at or near those wavelengths.", "Sunlight (AM1.5G) offers 20.4 mA/cm² above the band gap of 1.77 eV, of which a film 500 nm thick on a mirror, with no reflection at its front, absorbs 9.7 by direct transitions. With only the radiative loss of a perfect absorber with that gap, a film's efficiency would be 13.0%. That is as uncertain as the absorption near the edge.", "The shift exceeds the gap that it corrects, so the strength of the absorption near the edge is uncertain. Where that absorption is strong, the index is uncertain too, even at long wavelengths. In a magnet one shift for all transitions is crude, and those within an ion's own shell, which colour many such crystals, are missing.", "The remaining notes are on the crystal's structure and ground state.", "The crystal's relaxation began in space group R3 with 36 atoms in the primitive cell, and didn't keep that symmetry.", "The crystal has moments on Cu, which has no U, and in our tests on such compounds the gap in r²SCAN+U was typically a third of HSE06's."]}, "run_times": {"this_property": ["HSE06 single point with band energies (36 atoms, 3×3×3 k-mesh, bands at 7 k-points, spin-polarised): 1.9 min on 32 vCPUs (AMD EPYC).", "r²SCAN+U single point with independent-particle optics (36 atoms, 5×5×5 k-mesh, 250 bands, k·p interpolation between the k-points, spin-polarised): 7.4 min on 16 vCPUs (AMD EPYC).", "r²SCAN+U single point with independent-particle optics (36 atoms, 5×5×5 k-mesh, 1 k-point for the optics, 56 empty bands, spin-polarised): 4.5 min on 16 vCPUs (AMD EPYC).", "Together these used 4.2 vCPU-hours."]}}